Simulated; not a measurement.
{"formula": "Cs4CdSb2Cl12", "space_group": "R-3m", "property": "lattice thermal conductivity", "of": {"temperature_K": 600}, "method": {"name": "the phonons' Boltzmann equation with three-phonon, four-phonon and isotope scattering, and wave-like tunnelling between branches, on forces from r²SCAN+rVV10", "program": "The DFT code, phono3py 4.13 and FourPhonon 1.3, with our own scripts for the force constants", "known_error": "In our tests near 300 K, some in PBEsol, crystals that were too anharmonic for this method or had imaginary modes came out at 0.3 to 4 times the measured value."}, "notes": ["The crystal is taken as perfectly ordered, and any mixing of its elements on one kind of site, as in a solid solution, would usually lower the conductivity, and greatly if their masses differ widely.", "An element's sites are numbered in the order in which the structure lists them.", "Wavevectors q are in the reciprocal axes of the conventional cell.", "The values leave out spin–orbit coupling.", "The remaining notes are on the crystal's structure and ground state.", "The gap of a halide in r²SCAN+rVV10 is typically 25 to 35% too narrow, by our tests."], "caution": "Some of these results are doubtful; see the notes after them.", "structure": {"cell": {"a": 7.505, "c": 36.646}, "sites": [["Cs", "6c", 0, 0, 0.1237], ["Cs", "6c", 0, 0, 0.3744], ["Cd", "3a", 0, 0, 0], ["Sb", "6c", 0, 0, 0.2446], ["Cl", "18h", 0.1601, 0.8399, 0.2071], ["Cl", "18h", 0.1621, 0.8379, 0.9586]], "relaxed_in": "r²SCAN+rVV10", "starting_structure": "a calculated one from the Open Quantum Materials Database"}, "values": {"conductivity_W_per_m_K": null}, "ground_state": {"method": "r²SCAN+rVV10", "program": "dft", "energy_above_hull_meV_per_atom": 0, "magnetic_order": "none"}, "notes_on_the_results": {"notes": ["The conductivity isn't settled, since in displacements as large as thermal motion's at 600 K the cubic forces are 38.4% of the harmonic ones, and we trust force constants of the lattice at rest only up to 30%. The fitted force constants give no imaginary phonon.", "Its phonons' widths are on average 47.7% of their frequencies, counting none as over 100%, where we trust this perturbation theory only up to 8%. Without four-phonon scattering, whose calculated rates are unsure once they are so high, the mean width would be 23.0%. The solution itself came to 0.26 W/(m K), as a mean over directions. That and the figures below may be far off, and count as no values. In our tests, crystals that were too anharmonic mostly came out at 0.4 to 0.9 times their measured conductivities, but CuI at 4 times. The force constants were fitted to the forces in 74 randomly displaced supercells, with Born charges found by perturbation theory with r²SCAN.", "By direction, the solution came to 0.26 W/(m K) in the plane of a and b, and 0.26 along c.", "The heat capacity is 1.31 MJ/(m³ K). In displacements as large as classical thermal motion's, the cubic forces are 38% of the harmonic ones. The strongest bonds set that figure, which says little of a loosely held atom. Over all the modes, most of which carry little heat, the phonons' widths are on average 47.7% of their frequencies, and would be 23.0% without four-phonon scattering. Four-phonon collisions make 36% of the scattering of those that carry the heat.", "Half of the heat is carried by phonons below 22 cm⁻¹, and nine tenths below 191, in a spectrum that reaches 303 and whose widest gap runs from 144 to 160. Half is carried by free paths of over 1.5 nm, in modes that hold 0.75% of the heat capacity. Half is carried by phonons that are faster than 1.4 km/s, and half by those that live longer than 0.90 ps. These medians follow whichever modes still carry the heat, so more scattering can raise them.", "By frequency, in steps of 25 cm⁻¹ from zero, the shares of the heat are 55, 14, 7, 3, 3, 2, 2, 5, 3 and 4%, with 3% above 250. By branch, counted from the lowest at each wavevector, the first 6 carry 20, 24, 17, 1, 2 and 1%, and the other 51 together 34%.", "These are the 8 modes with the largest shares of the heat on this mesh of 441 wavevectors, each with its number of equivalent wavevectors, its frequency, speed and lifetime, and their joint share: branch 3 at q = (0, 0, 1/3), ×2, 10 cm⁻¹, 3.1 km/s, 11 ps, 5.3%; branch 2 at q = (1/7, 0, 0), ×6, 12 cm⁻¹, 1.6 km/s, 3.2 ps, 3.8%; branch 3 at q = (0, 1/7, 1/3), ×6, 22 cm⁻¹, 2.5 km/s, 1.4 ps, 3.4%; branch 3 at q = (1/7, 0, 0), ×6, 20 cm⁻¹, 2.6 km/s, 1.1 ps, 3.4%; branch 1 at q = (1/7, 0, 0), ×6, 11 cm⁻¹, 1.4 km/s, 2.8 ps, 2.5%; branch 2 at q = (0, 1/7, 1/3), ×6, 13 cm⁻¹, 1.5 km/s, 2.8 ps, 2.5%; branch 2 at q = (1/7, 0, 1/3), ×6, 13 cm⁻¹, 1.6 km/s, 2.6 ps, 2.4%; branch 1 at q = (0, 1/7, 1/3), ×6, 12 cm⁻¹, 1.5 km/s, 2.6 ps, 2.2%. The modes nearest Γ also stand for the longer waves that the mesh misses, so their shares, and those of the lowest frequencies, depend on the mesh. The four-phonon rates are sampled at random, so the lifetime and share of a mode that is scattered mostly that way can be far off.", "It would be 14% higher without four-phonon scattering, the same with one isotope of each element, and the same by relaxation times, which treat every collision as resisting the flow. Tunnelling between modes gives 82% of it, or 0.21 W/(m K), which is left out of the shares of the heat above. In grains of 100 nm, whose walls scatter every phonon, it is 0.26 W/(m K), or 100% as much. That includes 0.21 W/(m K) of tunnelling, which was calculated again with the walls' scattering added to the modes' widths. Of the heat in those grains, tunnelling aside, half is carried below 23 cm⁻¹ and nine tenths below 194, and the lowest three branches carry 61%. With tunnelling, the conductivity within such a grain is 0.26 W/(m K) along a, 0.26 along b and 0.26 along c. Tunnelling isn't calculated again for the mean values without four-phonon scattering and with one isotope of each element, but is held at 0.21 W/(m K).", "By the fitted force constants, the lowest optical mode at Γ is 24 cm⁻¹, moving the atoms mostly perpendicular to c, with 100% of its kinetic energy on Cl (82% on Cl2 and 18% on Cl1); and the lowest mode of the waves that double the cell, at q = (0, 0, 3/2), is 18 cm⁻¹, moving the atoms mostly perpendicular to c, with 43% of its kinetic energy on Cs (31% on Cs2 and 12% on Cs1), 29% on Cl (21% on Cl2), 17% on Sb and 10% on Cd. Under 40 cm⁻¹ the fit can be off by tens of cm⁻¹, and can hide a weak instability. A mode can be low because its atoms are heavy, so these shares needn't show which atom is held most loosely.", "At 600 K its phonons are strongly damped. Heat then also shifts their frequencies, which is left out, and can change the value by a third or more.", "A separate calculation of its harmonic spectrum, by frozen waves, found no imaginary mode at its own wavevectors."]}, "run_times": {"this_property": ["Drawing of randomly displaced supercells: 2 s on 4 vCPUs (Intel Xeon).", "r²SCAN+rVV10 single point, 76 runs: from 6 s (57 atoms, 2 k-points) to 24 s (95 atoms, 4 k-points) on 16 vCPUs, summing to 16 min.", "r²SCAN+rVV10 single point, 2 runs (57 atoms, 1 k-point): 15 to 18 s each on 4 vCPUs (AMD EPYC).", "r²SCAN DFPT permittivity and Born charges with their ground state (19 atoms, 32 k-points, further k-points of its own for the field's response): 38 s on 16 vCPUs (AMD EPYC).", "phono3py and FourPhonon, phonon Boltzmann transport with three-phonon scattering and randomly sampled four-phonon processes, after a fit of force constants to given forces (19 atoms, 441 three-phonon q-points): 7.2 min on 16 vCPUs (AMD EPYC).", "Together these used 6.5 vCPU-hours."]}}